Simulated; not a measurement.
{"formula": "Ba3Sr2As3", "space_group": "P6_3/mcm", "property": "magnetic ground state among collinear orders", "method": {"name": "r²SCAN+rVV10", "program": "dft", "known_error": "On insulators without a U in our tests, it told rightly whether a magnet has a net moment or is an antiferromagnet in 124 of 135, missed measured ordered moments by 0.4 μB on average, and gave an order to 9 of 22 that really have none. Its competing phases and elements may have used any of our builds. Put on one zero, their energies agreed within 0.13 meV per atom in nine of ten, but about one magnetic run in fifty ended in another state."}, "notes": ["The moments are spins alone, and a site's is that within a sphere whose radius is about 0.4 of its atom's shortest bond."], "caution": "Some of these results are doubtful; see the notes after them.", "values": {"magnetic_order": "antiferromagnetic", "kind_of_order_is_decided_in_this_method": true, "net_moment_μB_per_formula_unit": 0.0, "site_moments_μB": {"Ba": [0.06, -0.06], "As": [0.01, -0.01, 0.0]}, "list_of_orders": [{"order": "the ground state's order (spins opposed in 2/3 of the Ba–Ba pairs at 5.83 Å, 2/3 at 6.09 Å and none at 7.34 Å)", "energy_meV_per_magnetic_atom": -4.6}, {"order": "spins opposed in 2/3 of the Ba–Ba pairs at 6.09 Å and all at 7.34 Å", "energy_meV_per_magnetic_atom": -4.4}, {"order": "spins opposed in none of the Ba–Ba pairs at 6.09 Å and all at 7.34 Å", "energy_meV_per_magnetic_atom": -0.8}, {"order": "parallel spins", "energy_meV_per_magnetic_atom": 0}]}, "structure": {"cell": {"a": 9.305, "c": 7.336}, "sites": [["Ba", "6g", 0.2563, 0, 0.25], ["Sr", "4d", "1/3", "2/3", 0], ["As", "6g", 0.605, 0, 0.25]], "relaxed_in": "r²SCAN+rVV10", "starting_structure": "a calculated one, made by putting other elements into a structure from the Materials Project or the Crystallography Open Database and relaxing it with the learned potential PET-OMat"}, "ground_state": {"method": "r²SCAN+rVV10", "program": "dft", "energy_above_hull_meV_per_atom": 17}, "notes_on_the_results": {"notes": ["By their coarse meshes of k-points, the list's energies can be several meV off.", "Spins are parallel out to 4.37 Å, and opposed in 2/3 of the Ba–Ba pairs at 5.83 Å and in none at 6.02 Å. Each spin is spread over several atoms or lies between them. The spin density's absolute value adds up to 0.95 μB per formula unit, and the moments within atomic spheres, without their signs, to 0.20. The state that counts as parallel spins has a net moment of 1.00 μB per formula unit.", "This is the lowest state found from 17 collinear starts. The list's distances and energies, per Ba, are from rougher runs with fewer k-points, on the structure relaxed from parallel spins. With the full k-points, and relaxed only where that promised a gain, this state lies 2.1 meV per Ba below parallel spins. Relaxing this order promised next to no gain, so its structure is the one to which the parallel start relaxed. Most of the moment lies outside the spheres of the atoms that count as magnetic, so these energies aren't couplings between those atoms' spins. The list leaves out the starts that lost their opposed spins, or that were compared only on other k-points. On the structure relaxed from parallel spins, this order lies 2.1 meV per Ba below them with the full k-points, and 2.1 below them with a finer mesh."]}}